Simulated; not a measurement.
{"formula": "Na3AlS3", "space_group": "P2_1/c", "property": "electric field gradients and quadrupole couplings", "method": {"name": "r²SCAN", "program": "dft", "known_error": "In our tests on 74 crystals, 83 quadrupole couplings of various elements lay typically 10% from the measured ones, and within 25% four times in five, though small ones can be far off."}, "notes": ["The gradients are for atoms at rest. Vzz is the tensor's principal value of largest size. A coupling is the size of eQVzz/h, for the isotope's tabulated quadrupole moment Q (Stone, IAEA, INDC(NDS)-0833, 2021). A site's number counts its element's sites in the structure's order.", "The remaining notes are on the crystal's structure and ground state.", "The gap in r²SCAN is typically 20 to 30% too narrow, by our tests."], "structure": {"cell": {"a": 7.156, "b": 6.866, "c": 14.49, "beta": 119.14}, "sites": [["Na", "4e", 0.0678, 0.0347, 0.2904], ["Na", "4e", 0.2689, 0.5091, 0.6136], ["Na", "4e", 0.3035, 0.0093, 0.6002], ["Al", "4e", 0.3366, 0.6384, 0.4192], ["S", "4e", 0.0542, 0.7476, 0.9263], ["S", "4e", 0.3438, 0.7362, 0.2752], ["S", "4e", 0.3528, 0.1963, 0.9307]], "relaxed_in": "r²SCAN", "starting_structure": "a calculated one from the Materials Cloud three-dimensional crystals database, as copied in the data set Massive Atomic Diversity"}, "values": {"sites": {"Na1": {"Vzz_1e21_V_per_m2": 0.54, "asymmetry": 0.69, "isotope": "23Na", "quadrupole_coupling_size_MHz": 1.36, "highest_NQR_line_MHz": 0.731}, "Na2": {"Vzz_1e21_V_per_m2": 0.46, "asymmetry": 0.75, "isotope": "23Na", "quadrupole_coupling_size_MHz": 1.15, "highest_NQR_line_MHz": 0.628}, "Na3": {"Vzz_1e21_V_per_m2": -0.88, "asymmetry": 0.28, "isotope": "23Na", "quadrupole_coupling_size_MHz": 2.21, "highest_NQR_line_MHz": 1.12}, "Al": {"Vzz_1e21_V_per_m2": 1.66, "asymmetry": 0.52, "Vzz_axis": "at 83° to its shortest bond (to S)", "isotope": "27Al", "quadrupole_coupling_size_MHz": 5.87, "highest_NQR_line_MHz": 1.68}, "S1": {"Vzz_1e21_V_per_m2": 5.01, "asymmetry": 0.37, "isotope": "33S", "quadrupole_coupling_size_MHz": 8.41, "highest_NQR_line_MHz": 4.3}, "S2": {"Vzz_1e21_V_per_m2": 4.77, "asymmetry": 0.12, "isotope": "33S", "quadrupole_coupling_size_MHz": 8.0, "highest_NQR_line_MHz": 4.01}, "S3": {"Vzz_1e21_V_per_m2": -5.13, "asymmetry": 0.47, "isotope": "33S", "quadrupole_coupling_size_MHz": 8.62, "highest_NQR_line_MHz": 4.47}}}, "ground_state": {"method": "r²SCAN", "program": "dft", "energy_above_hull_meV_per_atom": 0, "magnetic_order": "none"}, "notes_on_the_results": {"notes": ["By Löwdin's projections, Al's p orbital along the axis of Vzz holds 0.57 electrons, and the two across it 0.60 each on average. These counts move charge from anions to cations, so they compare only between sites with like neighbours, and to about 0.03 electron. In our tests an imbalance of under 0.2 electron followed the gradient poorly."]}, "run_times": {"this_property": ["r²SCAN single point with electric field gradients (28 atoms, 64 k-points): 10 s on 16 vCPUs (AMD EPYC).", "r²SCAN single point (28 atoms, 64 k-points): 19 s on 16 vCPUs (AMD EPYC).", "Together these used 7.7 vCPU-minutes."]}}